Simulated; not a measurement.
{"formula": "C12H14CaN4O8", "space_group": "C2/c", "property": "refractive index and optical absorption", "method": {"name": "r²SCAN+rVV10 by independent particles, moved to HSE06's gap, without excitons, local fields, phonons or spin–orbit coupling", "program": "dft", "known_error": "In our tests on three crystals of molecules or rare-gas atoms the refractive index was 6 to 9% too high, partly because their relaxed cells are denser than the measured ones."}, "notes": ["Local fields, which are strong in a molecule or a molecular ion, would lower the index most along its bonds, and can halve the birefringence, though they hardly changed a carbonate's.", "The nitrate ion also absorbs light near 4.1 eV, by an excitation within the ion, which a band gap leaves out (in water at 303 nm: Holliman et al., 2017, Sci. Rep. 7, 11105).", "The onsets rest on HSE06's gap, which is too narrow in such crystals, and leave out excitons, which lower a real edge and so take back much of that error, or reverse it. In our two tests, that gap lay 0.3 and 0.4 eV above the measured edge of absorption.", "Coordinates of k are in the reciprocal axes of the conventional cell.", "The remaining notes are on the crystal's structure and ground state.", "In a crystal of molecules, the gap in r²SCAN+rVV10 was typically 35 to 45% narrower than by G₀W₀ in our tests."], "values": {"refractive_index_at_long_wavelengths": 1.67, "electronic_permittivity": 2.79, "refractive_index_at_589_nm": 1.7, "refractive_index_at_589_nm_by_polarisation": {"at 45° from a": 1.63, "along b": 1.66, "at 22° from c": 1.82}, "birefringence_at_long_wavelengths": 0.176, "birefringence_at_589_nm": 0.193, "abbe_number": 29, "onset_of_direct_absorption_at_1_per_μm_eV": 4.82, "onset_above_band_gap_eV": 0.17, "onset_of_direct_absorption_at_10_per_μm_eV": 5.14, "direct_absorption_at_589_nm_per_μm": 0, "efficiency_of_an_ideal_solar_cell_0.5_μm_thick_by_direct_absorption_percent": 0.0}, "structure": {"cell": {"a": 13.419, "b": 8.24, "c": 15.647, "beta": 113.36}, "sites": [["Ca", "4e", 0, 0.152, 0.25], ["C", "8f", -0.0015, 0.2132, 0.0329], ["C", "8f", 0.0278, 0.275, 0.5556], ["C", "8f", 0.1085, 0.3928, 0.5882], ["C", "8f", 0.1298, 0.3712, 0.4437], ["C", "8f", 0.1597, 0.4419, 0.5313], ["C", "8f", 0.1866, 0.4229, 0.3826], ["O", "8f", 0.1042, 0.0884, 0.8308], ["O", "8f", 0.1453, 0.3363, 0.2974], ["O", "8f", 0.1381, -0.0003, 0.2146], ["O", "8f", 0.2248, 0.2102, 0.7935], ["N", "8f", 0.0514, 0.2593, 0.4116], ["N", "8f", 0.156, 0.101, 0.7794], ["H", "8f", 0.0154, 0.2332, 0.903], ["H", "8f", 0.0625, 0.1237, 0.062], ["H", "8f", 0.1301, 0.446, 0.6566], ["H", "8f", 0.1763, 0.446, 0.8697], ["H", "8f", 0.2009, 0.3272, 0.2712], ["H", "8f", 0.222, 0.5347, 0.5528], ["H", "8f", 0.2739, 0.4009, 0.419]], "relaxed_in": "r²SCAN+rVV10", "starting_structure": "a measured one from the Crystallography Open Database"}, "ground_state": {"method": "r²SCAN+rVV10", "program": "dft", "energy_above_hull_meV_per_atom": 411, "magnetic_order": "none"}, "notes_on_the_results": {"notes": ["Every transition is moved up by 0.91 eV, which makes the least direct gap 4.69 eV, as in HSE06. The band gap in HSE06 is 4.65 eV, and without phonons nothing is absorbed between the two.", "The transition across r²SCAN+rVV10's least direct gap, at the zone-boundary point k = (0.5, 0.5, 0), is forbidden or nearly so: its Kane energy 2|p|²/m is under 0.01 eV. The first transition at that point whose mean Kane energy is 1 eV or more lies 0.47 eV higher.", "Some polarisation reaches 1 per μm at 4.77 eV, and at 4.88 eV all of them do, a spread of 0.11 eV. The first polarisation lies along b and the last at 18° from c, 90° apart.", "Up to 12 eV, the mean ε₂, smoothed by 0.1 eV, has peaks of 1.8 at 5.3 eV, 2.9 at 5.8 eV and 4.7 at 6.5 eV.", "The remaining notes are on the crystal's structure and ground state.", "Its volume ends 6% smaller than in the measured structure from which it began. The calculation leaves out thermal and zero-point expansion."]}, "run_times": {"this_property": ["HSE06 single point with band energies (78 atoms, 9 k-points, bands at 5 k-points): 37 s on 32 vCPUs (Intel Xeon).", "r²SCAN+rVV10 single point with independent-particle optics (78 atoms, 24 k-points, 12-point k-mesh for the optics, 340 bands, k·p interpolation between the k-points): 58 s on 16 vCPUs (Intel Xeon).", "r²SCAN+rVV10 single point with independent-particle optics (78 atoms, 24 k-points, 1 k-point for the optics, 128 empty bands): 67 s on 16 vCPUs (Intel Xeon).", "Together these used 53 vCPU-minutes."]}}